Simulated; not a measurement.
{"formula": "HfTiO4", "space_group": "P2_12_12", "property": "infrared spectrum", "method": {"name": "r²SCAN, from the harmonic vibrations at Γ and the Born charges", "program": "dft", "known_error": "In our tests of r²SCAN on 200 measured infrared and Raman lines of 41 crystals, half of the frequencies were within 1.6% and nine in ten within 7%, soft ones worst, but no intensity was compared with a measurement."}, "notes": ["By symmetry, the optical modes are 8A, seen in Raman spectra alone; and 7B1 + 9B2 + 9B3, seen in both Raman and infrared spectra.", "Only a few kinds of bond are examined in naming a mode's motion, so it may also stretch others.", "The lines are at their harmonic, transverse frequencies. Stability away from Γ wasn't calculated. Intensities are areas, averaged over directions and for a mole of the formula as it's written. A relative one has the largest as 100, and is null where symmetry forbids the line. Brackets give the direction of the field that is absorbed. Only the main shares of the kinetic energy are given.", "The values leave out spin–orbit coupling.", "The remaining notes are on the crystal's structure and ground state.", "In a wide-gap oxide of Ti, V, Nb, Ta, Mo or W, the gap in r²SCAN is typically 0 to 15% below the measured edge of absorption, by our tests."], "caution": "Some of these results are doubtful; see the notes after them.", "values": {"infrared_active_lines": 25, "strongest_line_cm-1": 165, "its_intensity_km_per_mol": 1323, "total_intensity_km_per_mol": 10354, "highest_polar_longitudinal_frequency_cm-1": 800, "lines": [{"frequency_cm-1": 102, "symmetry": "B3 (∥ a)", "relative_intensity": 37, "raman_active": true, "kinetic_energy": "Ti 75%, Hf 23%"}, {"frequency_cm-1": 112, "symmetry": "A", "relative_intensity": null, "raman_active": true, "kinetic_energy": "Hf 88%"}, {"frequency_cm-1": 139, "symmetry": "B2 (∥ b)", "relative_intensity": 43, "raman_active": true, "kinetic_energy": "Ti 51%, Hf 45%"}, {"frequency_cm-1": 165, "symmetry": "B2 (∥ b)", "relative_intensity": 100, "raman_active": true, "kinetic_energy": "Hf 41%, Ti 32%, O 27%", "motion": "stretches Ti–O"}, {"frequency_cm-1": 166, "symmetry": "B3 (∥ a)", "relative_intensity": 5, "raman_active": true, "kinetic_energy": "Hf 65%, O 31%"}, {"frequency_cm-1": 183, "symmetry": "B2 (∥ b)", "relative_intensity": 17, "raman_active": true, "kinetic_energy": "O 68%, Hf 25%"}, {"frequency_cm-1": 191, "symmetry": "B3 (∥ a)", "relative_intensity": 98, "raman_active": true, "kinetic_energy": "O 72%, Hf 18%"}, {"frequency_cm-1": 220, "symmetry": "B3 (∥ a)", "relative_intensity": 16, "raman_active": true, "kinetic_energy": "O 78%, Hf 16%"}, {"frequency_cm-1": 245, "symmetry": "B1 (∥ c)", "relative_intensity": 64, "raman_active": true, "kinetic_energy": "O 62%, Hf 32%"}, {"frequency_cm-1": 266, "symmetry": "B2 (∥ b)", "relative_intensity": 64, "raman_active": true, "kinetic_energy": "O 77%"}, {"frequency_cm-1": 272, "symmetry": "A", "relative_intensity": null, "raman_active": true, "kinetic_energy": "Ti 49%, O 42%"}, {"frequency_cm-1": 303, "symmetry": "A", "relative_intensity": null, "raman_active": true, "kinetic_energy": "O 68%, Ti 32%"}, {"frequency_cm-1": 324, "symmetry": "B2 (∥ b)", "relative_intensity": 1, "raman_active": true, "kinetic_energy": "O 89%"}, {"frequency_cm-1": 326, "symmetry": "B3 (∥ a)", "relative_intensity": 33, "raman_active": true, "kinetic_energy": "O 66%, Ti 30%", "motion": "stretches Ti–O"}, {"frequency_cm-1": 340, "symmetry": "B1 (∥ c)", "relative_intensity": 64, "raman_active": true, "kinetic_energy": "Ti 60%, O 37%"}, {"frequency_cm-1": 358, "symmetry": "A", "relative_intensity": null, "raman_active": true, "kinetic_energy": "O 91%"}, {"frequency_cm-1": 374, "symmetry": "B2 (∥ b)", "relative_intensity": 2, "raman_active": true, "kinetic_energy": "O 48%, Ti 48%", "motion": "stretches Ti–O"}, {"frequency_cm-1": 409, "symmetry": "A", "relative_intensity": null, "raman_active": true, "kinetic_energy": "O 99%", "motion": "stretches Ti–O and Hf–O"}, {"frequency_cm-1": 410, "symmetry": "B1 (∥ c)", "relative_intensity": 0, "raman_active": true, "kinetic_energy": "O 95%"}, {"frequency_cm-1": 420, "symmetry": "B3 (∥ a)", "relative_intensity": 1, "raman_active": true, "kinetic_energy": "O 91%", "motion": "stretches Hf–O"}, {"frequency_cm-1": 427, "symmetry": "B1 (∥ c)", "relative_intensity": 76, "raman_active": true, "kinetic_energy": "O 96%", "motion": "stretches Ti–O"}, {"frequency_cm-1": 444, "symmetry": "B3 (∥ a)", "relative_intensity": 82, "raman_active": true, "kinetic_energy": "O 50%, Ti 40%", "motion": "stretches Hf–O and Ti–O"}, {"frequency_cm-1": 454, "symmetry": "B2 (∥ b)", "relative_intensity": 3, "raman_active": true, "kinetic_energy": "O 86%", "motion": "stretches Hf–O"}, {"frequency_cm-1": 480, "symmetry": "B3 (∥ a)", "relative_intensity": 25, "raman_active": true, "kinetic_energy": "O 98%", "motion": "stretches Hf–O and Ti–O"}, {"frequency_cm-1": 493, "symmetry": "A", "relative_intensity": null, "raman_active": true, "kinetic_energy": "O 98%", "motion": "stretches Ti–O"}, {"frequency_cm-1": 498, "symmetry": "B1 (∥ c)", "relative_intensity": 1, "raman_active": true, "kinetic_energy": "O 90%"}, {"frequency_cm-1": 513, "symmetry": "B2 (∥ b)", "relative_intensity": 32, "raman_active": true, "kinetic_energy": "O 81%, Ti 17%", "motion": "stretches Ti–O and Hf–O"}, {"frequency_cm-1": 589, "symmetry": "A", "relative_intensity": null, "raman_active": true, "kinetic_energy": "O 98%", "motion": "stretches Hf–O"}, {"frequency_cm-1": 604, "symmetry": "B2 (∥ b)", "relative_intensity": 9, "raman_active": true, "kinetic_energy": "O 98%", "motion": "stretches Hf–O"}, {"frequency_cm-1": 630, "symmetry": "B3 (∥ a)", "relative_intensity": 1, "raman_active": true, "kinetic_energy": "O 90%", "motion": "stretches Hf–O"}, {"frequency_cm-1": 656, "symmetry": "A", "relative_intensity": null, "raman_active": true, "kinetic_energy": "O 100%", "motion": "stretches Hf–O and Ti–O"}, {"frequency_cm-1": 693, "symmetry": "B1 (∥ c)", "relative_intensity": 7, "raman_active": true, "kinetic_energy": "O 100%", "motion": "stretches Hf–O and Ti–O"}, {"frequency_cm-1": 800, "symmetry": "B1 (∥ c)", "relative_intensity": 0, "raman_active": true, "kinetic_energy": "O 98%", "motion": "stretches Hf–O and Ti–O"}]}, "structure": {"cell": {"a": 4.707, "b": 5.083, "c": 5.635}, "sites": [["Hf", "2a", 0, 0, 0.0805], ["Ti", "2b", 0, 0.5, 0.4276], ["O", "4c", 0.2192, 0.3393, 0.147], ["O", "4c", 0.2358, 0.8246, 0.3748]], "relaxed_in": "r²SCAN", "starting_structure": "a calculated one from the Materials Project"}, "ground_state": {"method": "r²SCAN", "program": "dft", "energy_above_hull_meV_per_atom": 44, "magnetic_order": "none"}, "notes_on_the_results": {"notes": ["The second strongest line, at 191 cm⁻¹, is 98% as strong as the strongest, so a small error could make them change places.", "The Born charges, as means over directions and each element's atoms, are 5.60 for Hf, 6.03 for Ti and −2.91 for O. A line's dipole needn't follow from the mean Born charges, since their principal values run from −4.99 to −1.26 for O.", "The remaining notes are on the crystal's structure and ground state.", "Another structure of this formula, one from the Materials Project in space group P1, lies 15 meV per atom below the crystal."]}, "run_times": {"this_property": ["r²SCAN DFPT Γ-point phonons, permittivity and Born charges with their ground state (12 atoms, 72 k-points, further k-points of its own for the field's response): 53 s on 4 vCPUs (AMD EPYC 9R45)."]}}